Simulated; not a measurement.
{"formula": "Ti2Pd3In2", "space_group": "R-3m", "property": "orbital make-up of the electronic states", "method": {"name": "r²SCAN, with Löwdin's projections of the states", "program": "our DFT code", "known_error": "In our tests on 61 crystals, our DFT code and VASP agreed within 0.05 eV on a centre and 1 point on a share nine times in ten, but another choice of orbitals often changes a share by 10 to 60% of itself, and typically moves a centre by 0.1 eV, or by 0.3 for an early metal's d and 0.7 for a metal's p."}, "notes": ["Our DFT code projects the states on free atoms' orbitals, made orthogonal by Löwdin's method, and our own script averages over energy, so counts and shares are approximate.", "A shell's centre is the mean energy of the middle 80% of its filled states, over all its element's atoms, and its marks are the means around their 10% and 90% points. Its count includes its share of the bonds, so a formally empty shell has one too.", "Energies are from the Fermi level, and states are counted down to −12 eV, or −17 for Ti 3d, In 5s and In 5p. A shell may have gaps between its marks, so its centre is a mean and needn't be a level. Weight in a distant band can pull a mark far out, and the centre too.", "Densities of states are of both spins, and are converged to about 5%, except beside narrow peaks and in dips. Those at the Fermi level are averaged over about 0.1 eV, so beside a steep edge they take in its tail.", "The rest of the states lies in shells that aren't named, such as most elements' outer s, or in no orbital, as between the atoms. Most metals' empty p shells aren't projected on, so their neighbours' counts and shares take in part of that weight.", "These states are calculated without spin–orbit coupling, which would split In 5p."], "caution": "The crystal's structure or ground state is in some doubt; see the notes after the results.", "values": {"filled_shells": {"Ti 3d": {"electrons_per_atom": 2.7, "centre_eV": -2.18, "lower_mark_eV": -5.0, "upper_mark_eV": -0.2}, "Pd 4d": {"electrons_per_atom": 9.2, "centre_eV": -4.0, "lower_mark_eV": -5.1, "upper_mark_eV": -2.5}, "In 5s": {"electrons_per_atom": 1.1, "centre_eV": -6.24, "lower_mark_eV": -8.6, "upper_mark_eV": -1.9}, "In 5p": {"electrons_per_atom": 2.3, "centre_eV": -3.28, "lower_mark_eV": -6.9, "upper_mark_eV": -0.7}}, "states_at_the_fermi_level_per_eV_per_atom": 0.48, "mean_states_per_eV_per_atom_in_ranges_from_the_fermi_level": {"−1.5 to 0 eV": 0.53, "−0.3 to 0 eV": 0.89, "0 to 0.3 eV": 0.58, "0 to 1.5 eV": 1.17}, "shares_at_the_fermi_level_percent": {"Ti 3d": 59, "Pd 4d": 16, "In 5p": 15, "In 5s": 2, "the rest": 8}, "states_at_the_fermi_level_per_eV_per_atom_of_its_element": {"Ti 3d": 0.99, "Pd 4d": 0.18, "In 5s": 0.026, "In 5p": 0.26}}, "structure": {"cell": {"a": 4.481, "c": 21.742}, "sites": [["Ti", "6c", 0, 0, 0.3801], ["Pd", "3a", 0, 0, 0], ["Pd", "6c", 0, 0, 0.2606], ["In", "6c", 0, 0, 0.1302]], "relaxed_in": "r²SCAN", "starting_structure": "a calculated one from the Alexandria database"}, "ground_state": {"method": "r²SCAN", "program": "our DFT code", "energy_above_hull_meV_per_atom": 83, "magnetic_order": "antiferromagnetic", "kind_of_order_is_decided_in_this_method": false}, "notes_on_the_results": {"notes": ["Within 1.5 eV of the Fermi level the density of states, per eV and atom and averaged over about 0.1 eV, is highest (1.56) at +1.30 eV. Within 1.5 eV of the Fermi level it is lowest (0.34) at −0.70 eV.", "The remaining notes are on the crystal's structure and ground state.", "The magnetic order is undecided, since the lowest states are too close to rank with confidence. Only some starts reach its moments, and DFT often gives such a metal moments that the real one lacks, so this one's may not be real."]}, "run_times": {"this_property": ["Our DFT code, r²SCAN single point with density of states (7 atoms, 9×9×9 k-mesh, 17×17×17 k-mesh for the density of states, spin-polarised): 72 s on 16 vCPUs (AMD EPYC)."]}}